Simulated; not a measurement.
{"formula": "Fe2VGa", "space_group": "P4/mmm", "property": "orbital make-up of the electronic states", "method": {"name": "r²SCAN, with Löwdin's projections of the states", "program": "our DFT code", "known_error": "In our tests on 61 crystals, our DFT code and VASP agreed within 0.05 eV on a centre and 1 point on a share nine times in ten, but another choice of orbitals often changes a share by 10 to 60% of itself, and typically moves a centre by 0.1 eV, or by 0.3 for an early metal's d and 0.7 for a metal's p."}, "notes": ["Our DFT code projects the states on free atoms' orbitals, made orthogonal by Löwdin's method, and our own script averages over energy, so counts and shares are approximate.", "A shell's centre is the mean energy of the middle 80% of its filled states, over all its element's atoms, and its marks are the means around their 10% and 90% points. Its count includes its share of the bonds, so a formally empty shell has one too.", "Energies are from the Fermi level, and states are counted down to −12 eV, or −17 for V 3d, Ga 4s and Ga 4p. A shell may have gaps between its marks, so its centre is a mean and needn't be a level. Weight in a distant band can pull a mark far out, and the centre too.", "Densities of states are of both spins, and are converged to about 5%, except beside narrow peaks and in dips. Those at the Fermi level are averaged over about 0.1 eV, so beside a steep edge they take in its tail.", "The rest of the states lies in shells that aren't named, such as most elements' outer s, or in no orbital, as between the atoms. Most metals' empty p shells aren't projected on, so their neighbours' counts and shares take in part of that weight.", "The remaining notes are on the crystal's structure and ground state.", "r²SCAN puts the magnetic metals Cr, Fe and Co too low in energy beside many of their compounds, so one that has been made can seem unstable, most of all where that element is among its competing phases.", "r²SCAN can give a metal moments that are too large, or that the real one lacks, and can choose the wrong order."], "caution": "The crystal's structure or ground state is in some doubt; see the notes after the results.", "structure": {"cell": {"a": 2.927, "c": 5.628}, "sites": [["Fe", "2g", 0, 0, 0.2438], ["V", "1c", 0.5, 0.5, 0], ["Ga", "1d", 0.5, 0.5, 0.5]], "relaxed_in": "r²SCAN", "starting_structure": "a calculated one from the Open Quantum Materials Database"}, "values": {"filled_shells": {"Fe 3d": {"electrons_per_atom": 6.9, "centre_eV": -2.17, "lower_mark_eV": -4.0, "upper_mark_eV": -0.6}, "V 3d": {"electrons_per_atom": 3.9, "centre_eV": -2.23, "lower_mark_eV": -4.1, "upper_mark_eV": -0.7}, "Ga 4s": {"electrons_per_atom": 1.1, "centre_eV": -7.56, "lower_mark_eV": -10.3, "upper_mark_eV": -3.5}, "Ga 4p": {"electrons_per_atom": 2.6, "centre_eV": -4.01, "lower_mark_eV": -8.1, "upper_mark_eV": -1.2}}, "states_at_the_fermi_level_per_eV_per_atom": 0.38, "mean_states_per_eV_per_atom_in_ranges_from_the_fermi_level": {"−1.5 to 0 eV": 1.08, "−0.3 to 0 eV": 0.56, "0 to 0.3 eV": 0.31, "0 to 1.5 eV": 0.75}, "shares_at_the_fermi_level_percent": {"Fe 3d": 73, "V 3d": 18, "Ga 4p": 3, "the rest": 5}, "states_at_the_fermi_level_per_eV_per_atom_of_its_element": {"Fe 3d": 0.56, "V 3d": 0.28, "Ga 4s": 0.007, "Ga 4p": 0.053}}, "ground_state": {"method": "r²SCAN", "program": "our DFT code", "energy_above_hull_meV_per_atom": 88, "magnetic_order": "antiferromagnetic"}, "notes_on_the_results": {"notes": ["Within 1.5 eV of the Fermi level the density of states, per eV and atom and averaged over about 0.1 eV, is highest (1.47) at −1.35 eV. Within 1.5 eV of the Fermi level it is lowest (0.27) at +0.10 eV.", "The remaining notes are on the crystal's structure and ground state.", "Another structure of this formula, one from the Materials Project in space group Fm-3m, lies 70 meV per atom below the crystal.", "In its magnetic order, a distortion strains the crystal by up to 1.9%, which is averaged out in the structure that is given."]}, "run_times": {"this_property": ["Our DFT code, r²SCAN single point with density of states (8 atoms, 588 k-points, 3,718-point k-mesh for the density of states, spin-polarised): 97 s on 16 vCPUs (Intel Xeon)."]}}